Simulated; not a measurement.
{"step": "SiCl4* → SiCl3* + Cl*", "covered_by": "CO*, 9 in the cell, or 7.8 a nm²", "face": "NiSi₂(111)", "about": "Part of a network of reactions for the thermal atomic layer deposition of NiSi2 on itself. The slab was cut from the crystal at rev-vdW-DF2's lattice (a = 5.437 Å), and is 10.9 Å thick, with its lowest 50% of atoms held and Si outermost. In rev-vdW-DF2 it had the lowest surface energy of 18 endings of 9 low-index faces that aren't polar, each in its smallest cell, at chemical potentials midway between those of the film's equilibria with its two neighbouring solids. In rev-vdW-DF2's tests of this slab with Cl, CO and an adatom, a finer k-mesh than the energies' moved an energy of adsorption by up to 0.02 eV (2.5%), a wider cell (where the site was the same) by 0.009 eV (1.1%), and more held layers by 0.01 eV (1.2%), where the percentages are of those energies' mean size.", "method": "Plane-wave PAW DFT in our DFT code. rev-vdW-DF2 made the structures and vibrations, from starts that learned potentials proposed, and r²SCAN+rVV10, optB88-vdW and RPBE are single points on those structures. optB88-vdW is close kin to rev-vdW-DF2, so their agreement shows little. RPBE has no dispersion, so it binds large fragments too weakly, to the slab and to each other. A star marks what is adsorbed. Energies are electronic, with no zero-point energy unless they say so. PET-MAD ran with D3 dispersion. The slab is Ni36Si72, with its lowest 54 atoms held, in a cell of 1.15 nm² by 30 Å, with a dipole correction. Its k-mesh is 2×2 shifted for structures and 3×3 shifted for energies, which are extrapolated from a Gaussian smearing of 0.2 eV. Each energy had a search for lower electronic states. rev-vdW-DF2's also tested for a magnet, and the other methods have spin only where it found one. In a bond or a structure the slab's atoms are marked (s) and the layer's (l), and z is from the slab's highest atom under the layer alone. Atoms count as bonded within 1.22 times the sum of their covalent radii plus 0.1 Å, and hollows of different stacking aren't told apart. Wavenumbers are with the slab held still, so by the reduced mass the stretch of a bond to one of its atoms is too low, by up to about half where that atom is much the lighter. The layer is held still too, so the stretch of a heavy atom's bond to one of its light atoms can be several times too low. The layer's copies are spectators, and whatever the equation names is added to them. Every structure has that same count, which stay whole on the slab but are arranged anew, and its energy is taken against the layer alone, as its own search arranged it, which needn't be the lowest way. What is added can squeeze the spectators into the rest of a small cell, which can cost more than on a wide face at this coverage. Only a metal atom that is added, bare or in a complex, may bond to spectators, and not if one of its ligands is their like. Any other bond to one counts as another species, and so as another step. Whether such a layer would form, or last at a process's temperature, isn't tested here. Each reactant and product is at its lowest found, in a cell of its own with the whole layer. But SiCl4* was sought by landing the free molecule, so a lower form may lie behind a barrier. A path may pass through such a form, and the values still count from the given one.", "the_layer_alone_in_rev-vdW-DF2": {"copies_by_their_bonds": {"C to 1 Si": 5, "C to 1 Ni and 1 Si": 4}}, "search": "The learned potential PET-MAD began 18 scans and 40 guesses with the bonds half made, tried tops in 112 further arrangements of the spectators, and refined the lowest. DFT tried 1 of its lowest paths, and a lower one may exist. Moves between sites, of the spectators too, are taken to be faster than the step.", "known_errors": ["Against 15 barriers of small molecules on Ru, Rh, Ir and NiAl, derived from measurements (three are those of functionals that match molecular beams, one of them RPBE), the mean absolute error was 0.41 eV (46% of the mean size) in rev-vdW-DF2, 0.50 (55%) in r²SCAN+rVV10, 0.35 (39%) in optB88-vdW and 0.16 (18%) in RPBE. On average rev-vdW-DF2 put the 7 from the gas 0.56 eV (77%) too low, the 5 splittings on the surface 0.29 eV (31%) too low and the 3 recombinations 0.28 eV (22%) too high. In rev-vdW-DF2, 29 differences between them of over 0.2 eV (0.87 on average) were 58% off, and 86% had the right sign. So rev-vdW-DF2 missed our pass mark (0.2 eV and 25%, with differences under 50% off and 85% right in sign). RPBE met it. Trends between faces are barely tested. No measured case had a halogen, a precursor or a large ligand, or was on Mo or a silicide.", "That check is of clean faces. Among spectators only two values were checked, water's binding among O on Ru and CO's barrier to burning among O on Rh (with 0.44 of a layer, against the measured 0.5), and the mean absolute error was 0.18 eV (20% of the mean size) in rev-vdW-DF2, 0.33 (37%) in r²SCAN+rVV10, 0.18 (21%) in optB88-vdW and 0.27 (30%) in RPBE. These are too few for a pass.", "A lower arrangement may exist. A fragment that is no step's reactant has seldom had such a start.", "Of 161 random states and tops on covered faces, a search twice as long from another seed found one lower by over 0.1 eV for 29 (18%), by 1.12 eV at most, and only a higher one for 25. It found one for 1 of the 2 that had none.", "In 14 random cases with no spin in the narrower cells, VASP's r²SCAN+rVV10 gave the saddles' heights over their two ends within 0.008 eV of this program's on average (1.0% of their mean size), and 0.04 eV at worst."], "outcome": "On the lowest proposed path DFT couldn't converge this step's saddle, so the barrier is only an estimate, which may be too high or too low. The top is no stationary point: DFT relaxed it with its reacting coordinates held where PET-MAD's path was highest, and with springs on any other bond within the adsorbate that was about to part. ", "top_above_the_reactants_eV": {"clean": {"rev-vdW-DF2": 0.61, "r²SCAN+rVV10": 0.79, "optB88-vdW": 0.62, "RPBE": 1.05}}, "top_above_the_free_molecule_eV": {"clean": {"rev-vdW-DF2": 0.21, "r²SCAN+rVV10": 0.37, "optB88-vdW": 0.1, "RPBE": 1.28}}, "in_rev-vdW-DF2": {"apart": {"SiCl4*": "it lies clear of the slab", "Cl*": "Cl to 1 Si"}, "at_the_top": {"bonds_to_the_slab_Å": {"Si2–Si(s)": [2.54]}, "own_bonds_Å": {"Cl1–Si2": 2.12, "Si2–Cl3": 2.16, "Si2–Cl4": 2.16, "Si2–Cl5": 2.12}, "bader_charge_e": -0.42, "bader_charges_e": {"Cl1": -0.69, "Si2": 2.32, "Cl3": -0.67, "Cl4": -0.68, "Cl5": -0.7}, "work_function_eV": {"the_layer_alone": 5.31, "with_it": 5.72}, "wavenumbers_cm-1": "31 49 78 95 106 111 131 148 201 223 237 290 434 445 471", "to_the_nearest_spectators_Å": ["Cl3–C(l) 2.78", "Cl3–C(l) 2.89", "Cl1–C(l) 2.94"], "structure_Å": "Cl1 0.00 0.00 2.44; Si2 1.99 0.73 2.39; Cl3 2.12 2.88 2.33; Cl4 3.56 -0.75 2.21; Cl5 2.23 0.74 4.50; Si(s) 1.88 0.85 -0.15; C(l) -0.44 3.67 1.57; C(l) 4.31 4.54 1.41; C(l) 0.48 -2.74 1.46"}}, "notes": ["In RPBE the reactant lies above the free molecule at this structure, so barriers and rates from that state mean little there."], "doubts": ["Some of these results are doubtful; see the notes after them."], "notes_on_the_results": {"doubts": ["In rev-vdW-DF2 1 of 5 starts of SiCl4* didn't stay as they were. The lowest of those bonded to a spectator, or changed or pushed off one, 0.50 eV below the given state, which may be short-lived.", "In rev-vdW-DF2 1 of 3 starts of Cl* didn't stay as they were. The lowest of those bonded to a spectator, or changed or pushed off one, 0.48 eV below the given state, which may be short-lived.", "The layer itself may not last. In rev-vdW-DF2 a structure of it in which two copies came within bonding distance lay 0.56 eV lower, and was set aside."]}, "run_times": ["a search for a fragment's layers with the learned potential PET-MAD (144 atoms): 4,482 s on 16 vCPUs (AMD EPYC).", "anneals by molecular dynamics, and relaxations with a learned potential, and not DFT (126 atoms): 130 s on one shared H100.", "relaxations with a learned potential, and not DFT (126 atoms): 2 s on one shared H100.", "rev-vdW-DF2 relaxation of a slab in our DFT code, 5 runs (126 atoms): 281 to 413 s each on 16 vCPUs (AMD EPYC).", "rev-vdW-DF2 single point on a slab in our DFT code, with a search for lower electronic states, 4 runs (126 to 131 atoms): 54 to 1,076 s each on 16 vCPUs (AMD EPYC, Intel Xeon).", "a search for a fragment's poses with the learned potential PET-MAD (113 atoms): 900 s on 16 vCPUs (AMD EPYC).", "a search for a step's saddles with the learned potential PET-MAD, 2 runs (113 to 131 atoms): 2,037 to 4,271 s each on 16 vCPUs (AMD EPYC, Intel Xeon).", "a search for a fragment's poses among spectators with the learned potential PET-MAD (131 atoms): 901 s on 16 vCPUs (AMD EPYC).", "rev-vdW-DF2 search for a saddle and its ends in our DFT code, with the learned potential PET-MAD choosing the steps (131 atoms): 1,438 s on 16 vCPUs (AMD EPYC).", "r²SCAN+rVV10 single point on a slab in our DFT code, with a search for lower electronic states, 2 runs (126 to 131 atoms): 183 to 440 s each on 16 vCPUs (AMD EPYC, Intel Xeon).", "optB88-vdW single point on a slab in our DFT code, with a search for lower electronic states, 2 runs (126 to 131 atoms): 86 to 225 s each on 16 vCPUs (AMD EPYC, Intel Xeon).", "RPBE single point on a slab in our DFT code, with a search for lower electronic states, 2 runs (126 to 131 atoms): 95 to 105 s each on 16 vCPUs (AMD EPYC, Intel Xeon).", "rev-vdW-DF2 force constants of an adsorbate by finite differences in our DFT code (131 atoms): 1,727 s on 16 vCPUs (Intel Xeon)."]}